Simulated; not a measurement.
{"formula": "Mn2AtCl3", "space_group": "P-3m1", "property": "electric field gradients and quadrupole couplings", "method": {"name": "r²SCAN+U+rVV10 (U = 1.7 eV on Mn)", "program": "dft", "known_error": "In our tests on 74 crystals, none a known magnet or with a U, 83 quadrupole couplings lay typically 10% from the measured ones, but small ones can be far off, and in four salts with nearly degenerate d orbitals Fe's Mössbauer splittings were mostly 1.6 to 3 times too large."}, "notes": ["The gradients are for atoms at rest. Vzz is the tensor's principal value of largest size. A coupling is the size of eQVzz/h, for the isotope's tabulated quadrupole moment Q (Stone, IAEA, INDC(NDS)-0833, 2021). A site's number counts its element's sites in the structure's order.", "Spin–orbit coupling is left out, which can move the gradients at and beside At. In our tests it moved some heavy elements' by next to nothing, and Bi's in Bi₂Se₃ by over half.", "We haven't compared a gradient at At with measurement, so the known error doesn't cover it.", "The gradients are those of the magnetic state, whose order, uneven filling of the orbitals or slight distortion can give a site a gradient or an asymmetry that the structure's symmetry forbids. Where it makes a site's atoms differ, the largest is given. An NQR line leaves out the hyperfine field of that order, which would split it.", "The remaining notes are on the crystal's structure and ground state.", "Nearly all the compounds of At from which the hull is built are copies of like elements' compounds, so a missing competing phase is likelier than usual.", "Spin–orbit coupling, left out unless a result names it, is strong in At. In our r²SCAN tests it raised four astatides' formation energies by 0.2 eV per At atom, lowered KAtF₄'s by as much, and narrowed the astatides' gaps by up to 0.9 eV.", "In our tests on five chlorides and bromides, the gap in r²SCAN with a U was up to 1.5 eV too narrow.", "With spin–orbit coupling a gap in r²SCAN+U+rVV10 is usually too narrow, so it needn't be nearer the real one than the gap without.", "r²SCAN+U+rVV10 can choose the wrong magnetic order, or give one to a crystal that really has none."], "caution": "The crystal's structure or ground state is in some doubt; see the notes after the results.", "structure": {"cell": {"a": 7.618, "c": 6.492}, "sites": [["Mn", "1a", 0, 0, 0], ["Mn", "3e", 0.5, 0, 0], ["At", "2d", "1/3", "2/3", 0.3034], ["Cl", "6i", 0.167, 0.833, 0.7957]], "relaxed_in": "r²SCAN+U+rVV10 (U = 1.7 eV on Mn)", "starting_structure": "a guess, made by putting other elements into another crystal's structure, with its cell estimated from like compounds, by learned potentials and a fit to DFT's volumes"}, "values": {"sites": {"Mn1": {"Vzz_1e21_V_per_m2": 1.79, "asymmetry": 0.0, "isotope": "55Mn", "quadrupole_coupling_size_MHz": 14.3, "highest_NQR_line_MHz": 4.28}, "Mn2": {"Vzz_1e21_V_per_m2": 1.1, "asymmetry": 0.35, "isotope": "55Mn", "quadrupole_coupling_size_MHz": 8.82, "highest_NQR_line_MHz": 2.58}, "At": {"Vzz_1e21_V_per_m2": 23.9, "asymmetry": 0.0}, "Cl": {"Vzz_1e21_V_per_m2": -3.25, "asymmetry": 0.63, "Vzz_axis": "at 62° to its shortest bond (to Mn)", "isotope": "35Cl", "quadrupole_coupling_size_MHz": 6.41, "highest_NQR_line_MHz": 3.41}}}, "ground_state": {"method": "r²SCAN+U+rVV10", "program": "dft", "energy_above_hull_meV_per_atom": 0, "magnetic_order": "antiferromagnetic"}, "notes_on_the_results": {"notes": ["By Löwdin's projections, Cl's p orbital along the axis of Vzz holds 1.91 electrons, and the two across it 1.87 each on average. These counts move charge from anions to cations, so they compare only between sites with like neighbours, and to about 0.03 electron. In our tests an imbalance of under 0.2 electron followed the gradient poorly.", "The remaining notes are on the crystal's structure and ground state.", "The ground state's band edges weren't searched for again with spin–orbit coupling, so its gap with that may be too wide."]}, "run_times": {"this_property": ["r²SCAN+U+rVV10 single point with electric field gradients (24 atoms, 75 k-points, spin-polarised): 44 s on 16 vCPUs (Intel Xeon).", "r²SCAN+U+rVV10 single point (24 atoms, 75 k-points, spin-polarised): 41 s on 16 vCPUs (Intel Xeon).", "Together these used 23 vCPU-minutes."]}}